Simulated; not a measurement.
{"formula": "BaPt2BiSb", "space_group": "P2_1/m", "property": "Mössbauer parameters", "of": {"nucleus": "121Sb"}, "method": {"name": "r²SCAN+rVV10", "program": "dft", "known_error": "In our tests its isomer shifts missed 16 measured ones by 0.5 mm/s on average, and its quadrupole couplings missed 83 measured ones of various elements, three of them Sb's, by 10% in the median."}, "notes": ["The parameters are for atoms at rest. Velocities are for the γ ray of 37.13 keV. The coupling is eQVzz, for the ground level's tabulated quadrupole moment Q of −543 mb (Stone, IAEA, INDC(NDS)-0833, 2021).", "The isomer shift is against InSb, from the density at the nucleus by a straight line that is fitted to the measured shifts of 16 sites. In our tests that line put InSb itself at +0.47 mm/s, and not at zero. How well it ranks similar crystals hasn't been tested.", "Spin–orbit coupling is left out, which can move the gradients at and beside Pt, Bi and Sb. In our tests it moved some heavy elements' by next to nothing, and Bi's in Bi₂Se₃ by over half."], "values": {"sites": {"Sb": {"isomer_shift_mm_per_s": -0.08, "quadrupole_coupling_mm_per_s": 7.43, "Vzz_1e21_V_per_m2": -16.9, "asymmetry": 0.35, "Vzz_axis": "at 64° to its shortest bond (to Pt)"}}}, "structure": {"cell": {"a": 4.955, "b": 4.802, "c": 10.543, "beta": 92.17}, "sites": [["Ba", "2e", 0.2363, 0.25, 0.2487], ["Pt", "2e", 0.2568, 0.25, 0.6088], ["Pt", "2e", 0.8218, 0.25, 0.0025], ["Bi", "2e", 0.3039, 0.25, 0.8781], ["Sb", "2e", 0.7494, 0.25, 0.5034]], "relaxed_in": "r²SCAN+rVV10", "starting_structure": "a calculated one from the Open Quantum Materials Database"}, "ground_state": {"method": "r²SCAN+rVV10", "program": "dft", "energy_above_hull_meV_per_atom": 21, "magnetic_order": "none"}, "notes_on_the_results": {"notes": ["By Löwdin's projections, Sb's valence shell holds 1.62 s and 3.33 p electrons, of which the p orbital along the axis of Vzz holds 1.24 electrons, and the two across it 1.05 each on average. These counts move charge from anions to cations, so they compare only between sites with like neighbours, and to about 0.03 electron. In our tests an imbalance of under 0.2 electron followed the gradient poorly. In a few test crystals an s electron was worth about −19 mm/s of shift, and a p electron +1.", "The remaining notes are on the crystal's structure and ground state.", "The crystal lies 21 meV per atom above another structure of this formula, one from OQMD in space group P2_1/m too but with its atoms arranged differently."]}, "run_times": {"this_property": ["r²SCAN+rVV10 single point with electric field gradients, 2 runs (10 atoms): 17 s (756 k-points) and 50 s (1,584 k-points) on 16 vCPUs (AMD EPYC).", "r²SCAN+rVV10 single point (10 atoms, 360 k-points): 38 s on 16 vCPUs (Intel Xeon).", "Together these used 28 vCPU-minutes."]}}